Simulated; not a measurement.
{"formula": "Tl2PmTbS4", "space_group": "P2/m", "property": "relaxed structure and formation energy", "method": {"name": "r²SCAN+rVV10", "program": "our DFT code"}, "notes": ["A learned potential took the relaxation's first steps, and DFT finished it. No distortion of lower symmetry was looked for, except any that an order of spins or orbitals brings, so the crystal may be unstable against one.", "The values with spin–orbit coupling rest on a further run, with no atom moved. All the others leave it out. In our tests on six compounds, our DFT code and VASP differed by 0.01 eV per atom on average in the coupling's effect on the formation energy.", "The hull is built from a list of measured and predicted phases of these elements, in the same method. Most of those were relaxed by a learned potential and then loosely by DFT, which in a few left the potential's cell as it was.", "The density takes Pm's mass number as 145.", "A label such as Tl1 counts that element's sites, in the structure's order.", "Our list of phases has no other structure of this formula, so none was compared.", "Pm and Tb are calculated as trivalent, with their 4f electrons held in the core, so those moments and levels are left out. Their PAW files are pslibrary's, regenerated with an added f projector that was set by agreement with VASP.", "Holding 4f in the core leaves false steps in formation energy from one lanthanide to the next. The energy above the hull mostly cancels these steps. A frozen 4f shell overstates the lanthanides' contraction. In our r²SCAN tests against measured cells, insulators' volumes were typically 2% too large with Pr or Nd and 1 to 2% too small with Dy to Tm, against 0.5% too large with Y, La or Lu.", "Promethium has no stable isotope, so this crystal is radioactive.", "The gap in r²SCAN+rVV10 is typically 20 to 30% too narrow, by our tests.", "Its values with spin–orbit coupling are our DFT code's without it, plus the changes that VASP finds in r²SCAN, since our DFT code can't add it with our PAW files that hold 4f electrons in the core."], "structure": {"cell": {"a": 7.031, "b": 4.058, "c": 7.806, "beta": 107.46}, "sites": [["Tl", "1a", 0, 0, 0], ["Tl", "1e", 0.5, 0.5, 0], ["Pm", "1f", 0, 0.5, 0.5], ["Tb", "1g", 0.5, 0, 0.5], ["S", "2m", 0.2405, 0, 0.7047], ["S", "2n", 0.2714, 0.5, 0.2978]], "relaxed_in": "r²SCAN+rVV10", "before_relaxation": {"source": "a calculated one from the Alexandria database", "space_group": "P2/m", "cell": {"a": 7.103, "b": 4.1, "c": 7.874, "beta": 107.47}, "sites": [["Tl", "1a", 0, 0, 0], ["Tl", "1e", 0.5, 0.5, 0], ["Pm", "1f", 0, 0.5, 0.5], ["Tb", "1g", 0.5, 0, 0.5], ["S", "2m", 0.2391, 0, 0.7019], ["S", "2n", 0.2719, 0.5, 0.3003]]}}, "values": {"formation_energy_eV_per_atom": -1.712, "energy_above_hull_meV_per_atom": 2, "band_gap_eV": 1.73, "gap_is_direct": false, "least_direct_gap_eV": 1.83, "density_g_per_cm3": 6.57, "volume_Å3_per_atom": 26.56, "magnetic_order_without_4f_moments": "none", "formation_energy_with_spin_orbit_eV_per_atom": -1.677, "band_gap_with_spin_orbit_eV": 1.71, "least_direct_gap_with_spin_orbit_eV": 1.81, "dimensions_of_bonding": 3, "is_polar": false, "nearest_neighbours_Å": {"Tb–S": 2.76, "Pm–S": 2.81, "Tl–S": 3.2}, "neighbours": {"Tl1": "6 S at 3.24 Å [TlS₆ octahedron, angles 78 to 102°]", "Tl2": "6 S at 3.20 Å [TlS₆ octahedron, angles 77 to 103°]", "Pm": "6 S (4 at 2.81 and 2 at 2.82 Å) [PmS₆ octahedron, angles 86 to 94°]", "Tb": "6 S (2 at 2.76 and 4 at 2.77 Å) [TbS₆ octahedron, angles 86 to 94°]", "S1": "1 Tb at 2.76 Å, 2 Pm at 2.81 Å and 3 Tl (2 at 3.20 and 1 at 3.24 Å)", "S2": "2 Tb at 2.77 Å, 1 Pm at 2.82 Å and 3 Tl (1 at 3.20 and 2 at 3.24 Å)"}, "lowest_mixture_of_other_formulas": [{"formula": "TlPmS2", "space_group": "R-3m", "share_of_atoms": 0.5, "formation_energy_eV_per_atom": -1.695, "structure_is_by_analogy": true}, {"formula": "TlTbS2", "space_group": "R-3m", "share_of_atoms": 0.5, "formation_energy_eV_per_atom": -1.734, "structure_is_from": "the Materials Project"}], "energy_above_that_mixture_meV_per_atom": 2}, "notes_on_the_results": {"notes": ["Through its 6 S, Tl1 shares edges with 6 Tl, 4 Pm and 2 Tb, and corners with 6 Tb. Through its 6 S, Tl2 shares edges with 6 Tl, 2 Pm and 4 Tb, and corners with 6 Pm. Through its 6 S, Pm shares edges with 6 Tl, 2 Pm and 4 Tb, and corners with 6 Tl. Through its 6 S, Tb shares edges with 6 Tl, 4 Pm and 2 Tb, and corners with 6 Tl.", "The formation energy is relative to hcp Tl, double hcp Pm, hcp Tb (taken without spin, though weak 5d moments would lower that metal by about 20 meV per atom in r²SCAN with 4f frozen) and orthorhombic S₈.", "No moments survive from a start with parallel spins.", "The band gap is indirect, from the zone-boundary point k = (0, 0, 0.5) to the zone-boundary point k = (0.5, 0.5, −0.5). The least direct gap lies at the zone-boundary point k = (0, 0, 0.5). Here k is in the reciprocal axes of the conventional cell.", "In VASP's r²SCAN, the gap with spin–orbit coupling is 1.77 eV, against 1.79 eV without it."], "on_the_method": {"known_error": "On compounds with a large volume per atom in our tests, it missed measured formation enthalpies by 0.06 eV per atom and volumes by 1.7% on average. Its competing phases and elements may have used any of our builds. Put on one zero, their energies agreed within 0.13 meV per atom in nine of ten, but about one magnetic run in fifty ended in another state."}}, "run_times": {"relaxation_and_ground_state": ["The learned potential PET-OMat, first guess at the structure, which DFT may not use (8 atoms): 8 s on 4 vCPUs (Intel Xeon).", "Our DFT code, r²SCAN+rVV10 single point (8 atoms, 48 k-points, spin-polarised): 13 s on 4 vCPUs (Intel Xeon).", "Our DFT code, r²SCAN+rVV10 relaxation (8 atoms, 48 k-points, 5 steps): 19 s on 4 vCPUs (Intel Xeon).", "Our DFT code, r²SCAN+rVV10 relaxation (8 atoms, 200 k-points, 3 steps): 11 s on 16 vCPUs (Intel Xeon).", "Our DFT code, r²SCAN+rVV10 single point with band energies (8 atoms, 48 k-points, bands at 112 k-points): 5 s on 16 vCPUs (Intel Xeon).", "Our DFT code, r²SCAN+rVV10 single point with band energies (8 atoms, 48 k-points, bands at 33 k-points): 12 s on 4 vCPUs (Intel Xeon)."]}}